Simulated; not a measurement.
{"formula": "Sc2IrO6", "space_group": "P4_2/mnm", "property": "electric field gradients and quadrupole couplings", "method": {"name": "r²SCAN", "program": "dft", "known_error": "These runs use the DFT code's usual PAW data, as the ground state did."}, "notes": ["The gradients are for atoms at rest. Vzz is the tensor's principal value of largest size. A coupling is the size of eQVzz/h, for the isotope's tabulated quadrupole moment Q (Stone, IAEA, INDC(NDS)-0833, 2021). A site's number counts its element's sites in the structure's order.", "Spin–orbit coupling is left out, which can move the gradients at and beside Ir. In our tests it moved some heavy elements' by next to nothing, and Bi's in Bi₂Se₃ by over half.", "The gradient at Ir depends on how its open d shell is filled, which spin–orbit coupling, left out here, can change. In our tests on four salts of Fe with nearly degenerate d orbitals, the splittings were mostly 1.6 to 3 times too large.", "The remaining notes are on the crystal's structure and ground state.", "The ground state's band edges weren't searched for again with spin–orbit coupling, so its gap with that may be too wide. The ground state's two gaps alone don't show whether spin–orbit coupling has inverted the bands.", "The magnetic orders were compared without spin–orbit coupling, which is strong on Ir, and can change which is lowest.", "r²SCAN can choose the wrong magnetic order, or give one to a crystal that really has none."], "caution": "The crystal's structure or ground state is in some doubt; see the notes after the results.", "structure": {"cell": {"a": 4.741, "c": 9.351}, "sites": [["Sc", "4e", 0, 0, 0.3332], ["Ir", "2a", 0, 0, 0], ["O", "4f", 0.2887, 0.2887, 0], ["O", "8j", 0.3097, 0.3097, 0.3467]], "relaxed_in": "r²SCAN", "starting_structure": "a calculated one from the Alexandria database"}, "values": {"sites": {"Sc": {"Vzz_1e21_V_per_m2": 1.76, "asymmetry": 0.42, "isotope": "45Sc", "quadrupole_coupling_size_MHz": 9.34, "highest_NQR_line_MHz": 1.97}, "Ir": {"Vzz_1e21_V_per_m2": -1.82, "asymmetry": 0.11, "Vzz_axis": "along c", "isotope": "191Ir", "quadrupole_coupling_size_MHz": 35.8, "highest_NQR_line_MHz": 17.9}, "O1": {"Vzz_1e21_V_per_m2": 8.6, "asymmetry": 0.04, "isotope": "17O", "quadrupole_coupling_size_MHz": 5.32, "highest_NQR_line_MHz": 1.6}, "O2": {"Vzz_1e21_V_per_m2": 7.22, "asymmetry": 0.26, "isotope": "17O", "quadrupole_coupling_size_MHz": 4.47, "highest_NQR_line_MHz": 1.32}}}, "ground_state": {"method": "r²SCAN", "program": "dft", "energy_above_hull_meV_per_atom": 47, "magnetic_order": "antiferromagnetic"}, "notes_on_the_results": {"notes": ["By Löwdin's projections in the DFT code, Ir's d orbitals hold 6.49 electrons, and dxy + dx²−y² − (dxz + dyz)/2 − dz² is +0.11, with z along the axis of Vzz. These counts move charge from anions to cations, so they compare only between sites with like neighbours, and to about 0.03 electron. A positive imbalance makes Vzz more positive, but uneven p orbitals, which aren't counted, often outweigh it.", "The gradient at Ir is less sure than the known error says.", "The gradients are those of the magnetic state, whose order, uneven filling of the orbitals or slight distortion can give a site a gradient or an asymmetry that the structure's symmetry forbids. Where it makes a site's atoms differ, the largest is given. Vzz runs from −1.82 to −1.14 at Ir and from +1.70 to +1.76 at Sc. An NQR line leaves out the hyperfine field of that order, which would split it.", "The remaining notes are on the crystal's structure and ground state.", "Without a U, the gap in r²SCAN of a compound with moments on an open d shell can be several times too narrow."]}, "run_times": {"this_property": ["r²SCAN single point with electric field gradients (36 atoms, 96 k-points, spin-polarised): 3.0 min on 4 vCPUs (Intel Xeon).", "r²SCAN single point (36 atoms, 96 k-points, spin-polarised): 22 s on 16 vCPUs (AMD EPYC).", "Together these used 18 vCPU-minutes."]}}